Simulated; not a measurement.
{"formula": "Tl2SrUSe4", "space_group": "P2/m", "property": "relaxed structure and formation energy", "method": {"name": "r²SCAN+rVV10", "program": "dft", "known_error": "On compounds of Pa to Cm in our tests, with or without rVV10, it missed over 50 measured formation enthalpies by 0.07 to 0.08 eV per atom and 147 volumes by 2.2% on average. Its competing phases and elements may have used any of our builds. Put on one zero, their energies agreed within 0.13 meV per atom in nine of ten, but about one magnetic run in fifty ended in another state."}, "notes": ["A learned potential took the relaxation's first steps, and DFT finished it. No distortion of lower symmetry was looked for, except any that an order of spins or orbitals brings, so the crystal may be unstable against one.", "The values with spin–orbit coupling rest on a further run, with no atom moved and the spins started along c. All the others leave it out. With Pa to Cm we haven't tested the coupling's effect on the formation energy against measurement, and it can differ much between functionals and between programs.", "The hull is built from a list of measured and predicted phases of these elements, in the same method. Most of those were relaxed by a learned potential and then loosely by DFT, which in a few left the potential's cell as it was.", "In our tests the cohesive energies of Th to Cm missed by up to 1 eV per atom.", "Without spin–orbit coupling, which lowers free atoms of Tl, Pb, Bi and Po, the cohesive energy is too high.", "A label such as Tl1 counts that element's sites, in the structure's order.", "Our list of phases has no other structure of this formula, so none was compared.", "A partly filled 5f shell has several states in r²SCAN, and a calculation can end in one that is up to 0.1 eV per atom above the lowest, with another gap and another ranking of the magnetic orders.", "The moments on uranium are the spins alone, without the orbital moment, which opposes the spin and is usually as large or larger. The real moments on uranium, and their order, may be quite different, or they may vanish.", "Uranium has no stable isotope, so this crystal is radioactive.", "Its gap is called direct or indirect in the zone of the magnetic cell, which is twice as large as the crystal's primitive cell and folds its bands. r²SCAN puts the filled 5f levels of uranium too high and the empty ones too low, so the real gap may be much wider than r²SCAN's.", "With spin–orbit coupling a gap in r²SCAN+rVV10 is usually too narrow, so it needn't be nearer the real one than the gap without.", "r²SCAN+rVV10 can choose the wrong magnetic order, or give one to a crystal that really has none."], "values": {"formation_energy_eV_per_atom": -1.352, "energy_above_hull_meV_per_atom": 19, "cohesive_energy_eV_per_atom": 4.29, "band_gap_eV": 0.5, "gap_is_direct": false, "least_direct_gap_eV": 0.71, "density_g_per_cm3": 7.12, "volume_Å3_per_atom": 30.64, "magnetic_order": "antiferromagnetic", "kind_of_order_is_decided_in_this_method": true, "net_moment_μB_per_formula_unit": 0.0, "formation_energy_with_spin_orbit_eV_per_atom": -1.316, "band_gap_with_spin_orbit_eV": 0.36, "dimensions_of_bonding": 3, "is_polar": false, "nearest_neighbours_Å": {"U–Se": 2.8, "Sr–Se": 3.06, "Tl–Se": 3.22}, "neighbours": {"Tl1": "6 Se (4 at 3.38 and 2 at 3.46 Å) [TlSe₆ octahedron, angles 79 to 101°]", "Tl2": "6 Se (2 at 3.22 and 4 at 3.25 Å) [TlSe₆ octahedron, angles 77 to 103°]", "Sr": "6 Se (4 at 3.06 and 2 at 3.07 Å) [SrSe₆ octahedron, angles 83 to 97°]", "U": "6 Se (2 at 2.80 and 4 at 2.91 Å) [USe₆ octahedron, angles 84 to 96°]", "Se1": "1 U at 2.80 Å, 2 Sr at 3.06 Å and 3 Tl (2 at 3.25 and 1 at 3.46 Å)", "Se2": "2 U at 2.91 Å, 1 Sr at 3.07 Å and 3 Tl (1 at 3.22 and 2 at 3.38 Å)"}, "lowest_mixture_of_other_formulas": [{"formula": "Tl4USe4", "space_group": "C2/m", "share_of_atoms": 0.562, "formation_energy_eV_per_atom": -0.854, "structure_is_from": "Alexandria"}, {"formula": "SrU2Se5", "space_group": "P2_1/c", "share_of_atoms": 0.25, "formation_energy_eV_per_atom": -1.772, "structure_is_by_analogy": true}, {"formula": "SrSe", "space_group": "Fm-3m", "share_of_atoms": 0.188, "formation_energy_eV_per_atom": -2.388, "structure_is_from": "the Materials Project"}], "energy_above_that_mixture_meV_per_atom": 19}, "structure": {"cell": {"a": 7.462, "b": 4.318, "c": 7.996, "beta": 107.96}, "sites": [["Tl", "1a", 0, 0, 0], ["Tl", "1e", 0.5, 0.5, 0], ["Sr", "1f", 0, 0.5, 0.5], ["U", "1g", 0.5, 0, 0.5], ["Se", "2m", 0.2646, 0, 0.7126], ["Se", "2n", 0.2817, 0.5, 0.2902]], "relaxed_in": "r²SCAN+rVV10", "before_relaxation": {"source": "a calculated one from the Alexandria database", "space_group": "P2/m", "cell": {"a": 7.551, "b": 4.326, "c": 8.092, "beta": 107.78}, "sites": [["Tl", "1a", 0, 0, 0], ["Tl", "1e", 0.5, 0.5, 0], ["Sr", "1f", 0, 0.5, 0.5], ["U", "1g", 0.5, 0, 0.5], ["Se", "2m", 0.2654, 0, 0.7107], ["Se", "2n", 0.2866, 0.5, 0.2945]]}}, "notes_on_the_results": {"notes": ["Through its 6 Se, Tl1 shares edges with 6 Tl, 4 Sr and 2 U, and corners with 6 U. Through its 6 Se, Tl2 shares edges with 6 Tl, 2 Sr and 4 U, and corners with 6 Sr. Through its 6 Se, Sr shares edges with 6 Tl, 2 Sr and 4 U, and corners with 6 Tl. Through its 6 Se, U shares edges with 6 Tl, 4 Sr and 2 U, and corners with 6 Tl.", "The formation energy is relative to hcp Tl, fcc Sr (ferromagnetic in r²SCAN+rVV10, unlike the real metal; the moments lower that metal by about 8 meV per Sr atom), α-U and trigonal Se.", "Spin–orbit coupling changes the gap by at most a third, and on average narrows the direct gaps by under a third of the least one, so the bands are taken not to be inverted by it."]}, "run_times": {"relaxation_and_ground_state": ["The learned potential PET-OMat, first guess at the structure, which DFT may not use (8 atoms): 13 s on 4 vCPUs (Intel Xeon).", "r²SCAN+rVV10 single point, 5 runs (8 atoms): from 12 s (80 k-points, light settings) to 25 s (80 k-points, spin-polarised, light settings) on 4 vCPUs (Intel Xeon), summing to 96 s.", "r²SCAN+rVV10 single point, 10 runs (spin-polarised): from 6 s (16 atoms, 40 k-points, light settings) to 39 s (32 atoms, 20 k-points, light settings) on 16 vCPUs, summing to 2.5 min.", "r²SCAN+rVV10 relaxation, 4 runs (spin-polarised): from 78 s (16 atoms, 80 k-points, 2 steps) to 2.1 min (8 atoms, 160 k-points, 2 steps) on 16 vCPUs, summing to 6.9 min.", "r²SCAN+rVV10 single point with band energies, 3 runs (16 atoms, spin-polarised): from 15 s (30 k-points, bands at 11 k-points) to 79 s (80 k-points, bands at 97 k-points) on 16 vCPUs, summing to 2.3 min.", "r²SCAN+rVV10+SOC single point with band energies, 2 runs (16 atoms, 30 k-points): 80 s (bands at 11 k-points) and 97 s (with a search for the band edges over many further k-points) on 16 vCPUs (Intel Xeon).", "Together these used 4.0 vCPU-hours."]}}